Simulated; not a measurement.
{"formula": "CoFe2F8", "space_group": "I-42m", "property": "refractive index and optical absorption", "method": {"name": "r²SCAN+U by independent particles, moved to HSE06's gap, without excitons, local fields, phonons or spin–orbit coupling", "program": "dft", "known_error": "We have no test on magnets, and in our tests on 54 other crystals with direct gaps over 1.2 eV, it missed the refractive index measured below the gap by 3% on average."}, "notes": ["In a magnet one shift for all transitions is crude, and those within an ion's own shell, which colour many such crystals, are missing.", "The onsets share the error of HSE06's gap. In our tests on 44 magnetic insulators of 3d metals, HSE06 missed the measured gap, mostly an edge of absorption, by 0.7 eV on average, and was usually too wide.", "The remaining notes are on the crystal's structure and ground state.", "In our tests on five chlorides and bromides, the gap in r²SCAN with a U was up to 1.5 eV too narrow. We have tested no fluoride, whose gap may be several eV too narrow.", "r²SCAN+U can choose the wrong magnetic order, or give one to a crystal that really has none."], "structure": {"cell": {"a": 4.654, "c": 11.255}, "sites": [["Co", "2a", 0, 0, 0], ["Fe", "4e", 0, 0, 0.3227], ["F", "8i", 0.2052, 0.2052, 0.1904], ["F", "8i", 0.223, 0.223, 0.4289]], "relaxed_in": "r²SCAN+U (U = 2.3 eV on Co and 2.5 eV on Fe)", "starting_structure": "a calculated one from the Open Quantum Materials Database"}, "values": {"refractive_index_at_long_wavelengths": 1.66, "electronic_permittivity": 2.76, "refractive_index_at_589_nm": 1.7, "refractive_index_at_589_nm_by_polarisation": {"across c": 1.71, "along c": 1.68}, "birefringence_at_long_wavelengths": 0.025, "birefringence_at_589_nm": 0.027, "abbe_number": 26, "onset_of_direct_absorption_at_1_per_μm_eV": 3.46, "onset_above_band_gap_eV": 0.11, "onset_of_direct_absorption_at_10_per_μm_eV": 4.66, "direct_absorption_at_589_nm_per_μm": 0, "efficiency_of_an_ideal_solar_cell_0.5_μm_thick_by_direct_absorption_percent": 0.8}, "ground_state": {"method": "r²SCAN+U", "program": "dft", "energy_above_hull_meV_per_atom": 68, "magnetic_order": "antiferromagnetic"}, "notes_on_the_results": {"notes": ["Every transition is moved up by 0.93 eV, which makes the least direct gap 3.36 eV, as in HSE06. That is also its band gap, to within 0.02 eV.", "The transition across r²SCAN+U's least direct gap is forbidden or nearly so: its Kane energy 2|p|²/m is under 0.01 eV. The first transition at that point whose mean Kane energy is 1 eV or more lies 2.48 eV higher.", "Some polarisation reaches 1 per μm at 3.41 eV, and at 3.52 eV all of them do, a spread of 0.11 eV. By axis, it is first reached at 3.52 eV across c and 3.41 eV along c.", "Up to 10 eV, the mean ε₂, smoothed by 0.1 eV, has peaks of 4.0 at 5.9 eV, 1.6 at 8.6 eV and 1.6 at 9.6 eV.", "The remaining notes are on the crystal's structure and ground state.", "The crystal's relaxation began in space group I-4 with 11 atoms in the primitive cell, and ended within 0.03 Å of the higher symmetry of space group I-42m."]}, "run_times": {"this_property": ["HSE06 single point with band energies (22 atoms, 36 k-points, bands at 5 k-points, spin-polarised): 41 s on 16 vCPUs (AMD EPYC).", "r²SCAN+U single point with independent-particle optics (22 atoms, 192 k-points, 48-point k-mesh for the optics, 193 bands, k·p interpolation between the k-points, spin-polarised): 81 s on 16 vCPUs (AMD EPYC).", "r²SCAN+U single point with independent-particle optics (22 atoms, 192 k-points, 1 k-point for the optics, 60 empty bands, spin-polarised): 35 s on 16 vCPUs (AMD EPYC).", "Together these used 42 vCPU-minutes."]}}